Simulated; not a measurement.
{"formula": "Cs2CaCd2Se4", "space_group": "C2/m", "property": "spin–orbit splittings at the band edges", "method": {"name": "r²SCAN with spin–orbit coupling", "program": "dft", "known_error": "In our tests on 11 semiconductors with no atom heavier than tellurium, r²SCAN's split-off energies were typically 5% under the measured ones (in Carrier and Wei, arXiv:cond-mat/0403409), while its gaps are usually too narrow, and its spin splittings have had only one test against measurement (Sakano et al., arXiv:1205.3005)."}, "notes": ["The bands, and so the gap, were made self-consistent with spin–orbit coupling, with no atom moved.", "The crystal has an inversion, which with time reversal keeps every level twofold, so no band's spins are split.", "The remaining notes are on the crystal's structure and ground state.", "The gap in r²SCAN+rVV10 is typically 20 to 30% too narrow, by our tests."], "caution": "Some of these results are doubtful; see the notes after them.", "values": {"r²SCAN_gap_without_the_coupling_eV": 2.08, "r²SCAN_gap_with_the_coupling_eV": 2.0, "valence_top_at": "Γ", "conduction_bottom_at": "Γ", "valence_spin_splitting_meV": 0, "valence_spin_splitting_coefficient_α_eV_Å": 0, "conduction_spin_splitting_meV": 0, "conduction_spin_splitting_coefficient_α_eV_Å": 0}, "structure": {"cell": {"a": 16.371, "b": 4.352, "c": 8.369, "beta": 107.91}, "sites": [["Cs", "4i", 0.1268, 0, 0.5479], ["Ca", "2a", 0, 0, 0], ["Cd", "4i", 0.3313, 0, 0.0244], ["Se", "4i", 0.2024, 0, 0.1742], ["Se", "4i", 0.485, 0, 0.2305]], "relaxed_in": "r²SCAN+rVV10", "starting_structure": "a calculated one from the Alexandria database"}, "ground_state": {"method": "r²SCAN+rVV10", "program": "dft", "energy_above_hull_meV_per_atom": 7, "magnetic_order": "none"}, "notes_on_the_results": {"notes": ["Without the coupling, the valence edge at Γ has three levels within 397 meV. With it, the second pair of levels there lies 203 meV lower than the first, and the third 567 meV lower. The closest fit to one threefold level has a split-off energy of 347 meV. That doesn't count as a value, since levels so far apart may be unrelated, and fit by chance.", "Without the coupling, the conduction edge isn't a threefold level that lies clear of the other bands, so it gets no split-off energy."]}, "run_times": {"this_property": ["r²SCAN single point, 2 runs (9 atoms): 12 s (36 k-points) and 22 s (144 k-points) on 4 vCPUs (Intel Xeon).", "r²SCAN single point with band energies (9 atoms, 36 k-points, bands at 85 k-points): 5 s on 16 vCPUs (AMD EPYC).", "r²SCAN single point with band energies (9 atoms, 36 k-points, bands at 5 k-points): 11 s on 4 vCPUs (Intel Xeon).", "r²SCAN+SOC single point with band energies (9 atoms, 36 k-points, with a search for the band edges over many further k-points): 8 s on 16 vCPUs (AMD EPYC).", "Together these used 6.5 vCPU-minutes."]}}